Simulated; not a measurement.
{"formula": "Cs3AlP2", "space_group": "P2_1/c", "property": "relaxed structure and formation energy", "method": {"name": "r²SCAN+rVV10", "program": "dft"}, "notes": ["A learned potential took the relaxation's first steps, and DFT finished it. No distortion of lower symmetry was looked for, except any that an order of spins or orbitals brings, so the crystal may be unstable against one.", "The hull is built from a list of measured and predicted phases of these elements, in the same method. Most of those were relaxed by a learned potential and then loosely by DFT, which in a few left the potential's cell as it was.", "A label such as Cs1 counts that element's sites, in the structure's order.", "The formation energy is relative to bcc Cs, fcc Al and black P (measured enthalpies usually start from red P or else from white P, which lies higher).", "The gap in r²SCAN+rVV10 is typically 20 to 30% too narrow, by our tests."], "caution": "Some of these results are doubtful; see the notes after them.", "structure": {"cell": {"a": 11.157, "b": 8.613, "c": 18.896, "beta": 99.35}, "sites": [["Cs", "4e", 0.0827, 0.0531, 0.2463], ["Cs", "4e", 0.1522, 0.5184, 0.968], ["Cs", "4e", 0.2659, 0.0808, 0.922], ["Cs", "4e", 0.2901, 0.1224, 0.6623], ["Cs", "4e", 0.3593, 0.737, 0.2887], ["Cs", "4e", 0.3783, 0.5639, 0.6134], ["Al", "4e", 0.0445, 0.6131, 0.5539], ["Al", "4e", 0.4647, 0.0528, 0.4274], ["P", "4e", 0.0511, 0.1576, 0.0639], ["P", "4e", 0.1063, 0.7102, 0.1391], ["P", "4e", 0.404, 0.1373, 0.3139], ["P", "4e", 0.4929, 0.7048, 0.9687]], "relaxed_in": "r²SCAN+rVV10", "before_relaxation": {"source": "a measured one from the Crystallography Open Database", "space_group": "P2_1/c", "cell": {"a": 11.233, "b": 8.641, "c": 18.986, "beta": 100.06}, "sites": [["Cs", "4e", 0.0825, 0.0577, 0.2448], ["Cs", "4e", 0.1508, 0.5227, 0.9674], ["Cs", "4e", 0.2648, 0.0837, 0.9209], ["Cs", "4e", 0.29, 0.1196, 0.6614], ["Cs", "4e", 0.3599, 0.7396, 0.2886], ["Cs", "4e", 0.3768, 0.5652, 0.612], ["Al", "4e", 0.0438, 0.613, 0.5547], ["Al", "4e", 0.4644, 0.0537, 0.4272], ["P", "4e", 0.0532, 0.1564, 0.0627], ["P", "4e", 0.1034, 0.7118, 0.1405], ["P", "4e", 0.404, 0.1388, 0.3138], ["P", "4e", 0.4934, 0.7019, 0.9683]]}}, "values": {"formation_energy_eV_per_atom": -0.647, "energy_above_hull_meV_per_atom": 1, "cohesive_energy_eV_per_atom": 2.84, "band_gap_eV": 1.4, "gap_is_direct": false, "least_direct_gap_eV": 1.41, "density_g_per_cm3": 3.62, "volume_Å3_per_atom": 37.32, "magnetic_order": "none", "dimensions_of_bonding": 3, "is_polar": false, "nearest_neighbours_Å": {"Al–P": 2.24, "Cs–P": 3.51, "Cs–Al": 3.58}, "neighbours": {"Cs1": "4 P (2 at 3.53, 1 at 3.62 and 1 at 3.68 Å) [CsP₄, with angles of 70 to 140°]", "Cs2": "5 P at 3.58 to 4.13 Å, 3 Al (1 at 3.74, 1 at 3.84 and 1 at 4.11 Å) and 4 Cs at 3.80 to 4.18 Å [1 more P at 4.39 Å]", "Cs3": "3 Al (1 at 3.58, 1 at 3.85 and 1 at 4.14 Å), 5 P at 3.62 to 4.14 Å and 4 Cs at 3.84 to 4.13 Å [1 more P at 4.50 Å]", "Cs4": "5 P at 3.51 to 4.04 Å, 1 Al at 3.76 Å and 5 Cs at 3.91 to 4.11 Å", "Cs5": "4 P at 3.51 to 3.66 Å, 6 Cs at 3.77 to 4.12 Å and 1 Al at 3.83 Å", "Cs6": "6 P at 3.65 to 4.13 Å, 2 Al at 3.73 and 3.87 Å and 5 Cs at 3.77 to 4.13 Å", "Al1": "3 P (1 at 2.24 and 2 at 2.34 Å), 1 Al at 2.88 Å and 6 Cs at 3.58 to 4.14 Å [AlP₃ trigonal plane]", "Al2": "3 P (1 at 2.26, 1 at 2.34 and 1 at 2.36 Å), 1 Al at 2.88 Å and 5 Cs at 3.74 to 3.87 Å [AlP₃ trigonal plane]", "P1 and P4": "2 Al at 2.34 to 2.36 Å (75 to 76° apart) and 7 Cs at 3.52 to 4.14 Å", "P2": "1 Al at 2.24 Å and 7 Cs at 3.51 to 3.79 Å", "P3": "1 Al at 2.26 Å and 8 Cs at 3.51 to 4.13 Å"}, "lowest_mixture_of_other_formulas": [{"formula": "Cs6AlP3", "space_group": "P2_1/m", "share_of_atoms": 0.556, "formation_energy_eV_per_atom": -0.563, "structure_is_by_analogy": true}, {"formula": "Cs3Al2P3", "space_group": "P2_1/m", "share_of_atoms": 0.444, "formation_energy_eV_per_atom": -0.757, "structure_is_by_analogy": true}], "energy_above_that_mixture_meV_per_atom": 1}, "measured": ["Measured at an unlisted temperature: a = 11.233 Å, b = 8.641 Å, c = 18.986 Å and β = 100.06° (Zeitschrift für Kristallographie 193, 303, 1990; COD 8104460). The relaxed volume is 1.3% smaller. In the measured cell, the relaxed fractional coordinates put every atom within 0.05 Å of its measured place.", "Measured: volume 37.80 Å³/atom (diffraction)."], "notes_on_the_results": {"notes": ["Through its 3 P, each Al shares an edge with 1 Al. That count leaves out Cs.", "Learned potentials relaxed some other structures of this formula and put them higher, and DFT didn't calculate them, so one may still be lower. The nearest is in space group Ibam, and is estimated to lie about 30 meV per atom higher.", "The relaxed crystal is itself among the listed phases, one from the Materials Project, and the Materials Project or the COD lists a sample in its space group.", "No moments survive from a start with parallel spins.", "The band gap is indirect, from the zone-boundary point k = (0.5, 0, 0) to Γ. At their nearest, the two edges' k-points lie 0.29 Å⁻¹ apart. The least direct gap lies at Γ. Here k is in the reciprocal axes of the conventional cell."], "on_the_method": {"known_error": "On compounds with a large volume per atom in our tests, it missed measured formation enthalpies by 0.06 eV per atom and volumes by 1.7% on average. Its competing phases and elements may have used any of our builds. Put on one zero, their energies agreed within 0.13 meV per atom in nine of ten, but about one magnetic run in fifty ended in another state."}}, "run_times": {"relaxation_and_ground_state": ["The learned potential PET-MAD, first guess at the structure, which DFT may not use (48 atoms): 11 s on 4 vCPUs (AMD EPYC).", "r²SCAN+rVV10 single point (48 atoms, 9 k-points, spin-polarised): 31 s on 16 vCPUs (Intel Xeon).", "r²SCAN+rVV10 relaxation, 2 runs (48 atoms): 29 s (24 k-points, 2 steps) and 51 s (9 k-points, 7 steps) on 16 vCPUs (AMD EPYC).", "r²SCAN+rVV10 single point with band energies, 2 runs (48 atoms, 9 k-points): 24 s (bands at 21 k-points) and 34 s (bands at 32 k-points) on 16 vCPUs (AMD EPYC).", "Together these used 46 vCPU-minutes."]}}